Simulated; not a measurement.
{"fragment": "H", "formula": "H", "covered_by": "I*, 14 in the cell, or 8.8 a nm²", "face": "MnP-type RhSi(011)", "about": "Part of a network of reactions for the thermal atomic layer deposition of RhSi on itself. The slab was cut from the crystal at rev-vdW-DF2's lattice (a = 5.570, b = 3.107, c = 6.393 Å), and is 7.0 Å thick, with its lowest 50% of atoms held and Si outermost. In rev-vdW-DF2 it had the lowest surface energy of 38 endings of 9 low-index faces that aren't polar, each in its smallest cell, at chemical potentials midway between those of the film's equilibria with its two neighbouring solids. In rev-vdW-DF2's tests of this slab with Cl, CO and an adatom, a finer k-mesh than the energies' moved an energy of adsorption by up to 0.02 eV (1.2%), and more held layers by 0.05 eV (3.8%), where the percentages are of those energies' mean size. The film is taken to be this form of the crystal, though it may grow in another, or be amorphous.", "method": "Plane-wave PAW DFT in our DFT code. rev-vdW-DF2 made the structures and vibrations, from starts that learned potentials proposed, and r²SCAN+rVV10, optB88-vdW and RPBE are single points on those structures. optB88-vdW is close kin to rev-vdW-DF2, so their agreement shows little. RPBE has no dispersion, so it binds large fragments too weakly, to the slab and to each other. A star marks what is adsorbed. Energies are electronic, with no zero-point energy unless they say so. PET-MAD ran with D3 dispersion. The slab is Rh48Si48, with its lowest 48 atoms held, in a cell of 1.58 nm² by 22.5 Å, with a dipole correction. Its k-mesh is 2×2 shifted for structures and 2×2 shifted for energies, which are extrapolated from a Gaussian smearing of 0.2 eV. Each energy had a search for lower electronic states. rev-vdW-DF2's also tested for a magnet, and the other methods have spin only where it found one. In a bond or a structure the slab's atoms are marked (s) and the layer's (l), and z is from the slab's highest atom under the layer alone. Atoms count as bonded within 1.22 times the sum of their covalent radii plus 0.1 Å, and hollows of different stacking aren't told apart. Wavenumbers are with the slab held still, so by the reduced mass the stretch of a bond to one of its atoms is too low, by up to about half where that atom is much the lighter. The layer is held still too, so the stretch of a heavy atom's bond to one of its light atoms can be several times too low. The layer's copies are spectators, and whatever the equation names is added to them. Every structure has that same count, which stay whole on the slab but are arranged anew, and its energy is taken against the layer alone, as its own search arranged it, which needn't be the lowest way. What is added can squeeze the spectators into the rest of a small cell, which can cost more than on a wide face at this coverage. Only a metal atom that is added, bare or in a complex, may bond to spectators, and not if one of its ligands is their like. Any other bond to one counts as another species, and so as another step. Whether such a layer would form, or last at a process's temperature, isn't tested here.", "the_layer_alone_in_rev-vdW-DF2": {"copies_by_their_bonds": {"I to 1 Si": 7, "I to 2 Rh": 5, "I to 2 Rh and 1 Si": 2}}, "known_errors": ["Against 9 binding energies of H, O and small molecules on Ru, Rh and Ir, derived from measurements, the mean absolute error was 0.33 eV (29% of the mean size) in rev-vdW-DF2, 0.49 (43%) in r²SCAN+rVV10, 0.33 (29%) in optB88-vdW and 0.29 (25%) in RPBE. In rev-vdW-DF2, all of them were too strong. RPBE's error is mostly that of NH₃ and two alkanes, which it binds too weakly or not at all. In rev-vdW-DF2, 7 differences between them of over 0.2 eV (0.61 on average) were 25% off, and 100% had the right sign. So rev-vdW-DF2 missed our pass mark (0.2 eV and 25%, with differences under 50% off and 85% right in sign). Trends between faces are barely tested. No measured case had a halogen, a precursor or a large ligand, or was on Mo or a compound.", "That check is of clean faces. Among spectators only two values were checked, water's binding among O on Ru and CO's barrier to burning among O on Rh (with 0.44 of a layer, against the measured 0.5), and the mean absolute error was 0.18 eV (20% of the mean size) in rev-vdW-DF2, 0.33 (37%) in r²SCAN+rVV10, 0.18 (21%) in optB88-vdW and 0.27 (30%) in RPBE. These are too few for a pass.", "A lower arrangement may exist. A fragment that is no step's reactant has seldom had such a start.", "Of 161 random states and tops on covered faces, a search twice as long from another seed found one lower by over 0.1 eV for 29 (18%), by 1.12 eV at most, and only a higher one for 25. It found one for 1 of the 2 that had none.", "In 14 random cases with no spin in the narrower cells, VASP's r²SCAN+rVV10 gave the saddles' heights over their two ends within 0.008 eV of this program's on average (1.0% of their mean size), and 0.04 eV at worst."], "search": "The learned potential PET-MAD relaxed 64 starts, and then 32 changes to the lowest. Some were set aside, as two spectators came within bonding distance (24 starts); it bonded to a spectator (5 starts); a spectator rose out of contact with the slab (3 starts). Another learned potential relaxed the lowest again. DFT relaxed 5 of the proposed structures.", "reaction": "0.5 H2(g) → H*", "its_energy_eV": {"covered": {"rev-vdW-DF2": -0.25, "r²SCAN+rVV10": -0.29, "optB88-vdW": -0.21, "RPBE": -0.07, "range": "0.22 eV, 107% of their mean size (0.08 eV without RPBE)", "signs": "agree"}, "clean": {"rev-vdW-DF2": -0.29, "r²SCAN+rVV10": -0.37, "optB88-vdW": -0.31, "RPBE": -0.22}}, "rise_from_the_clean_face_eV": {"rev-vdW-DF2": 0.04, "r²SCAN+rVV10": 0.08, "optB88-vdW": 0.1, "RPBE": 0.15, "range": "0.11 eV, of values near zero (0.06 eV without RPBE)", "signs": "agree"}, "in_rev-vdW-DF2": {"bonded": "H to 2 Rh", "bonded_on_the_clean_face": "H to 1 Si", "bonds_to_the_slab_Å": {"H1–Rh(s)": [1.7, 1.9]}, "bader_charge_e": -0.1, "work_function_eV": {"the_layer_alone": 5.01, "with_it": 5.0}, "wavenumbers_cm-1": "490 691 1493", "to_the_nearest_spectators_Å": ["H1–I(l) 3.05", "H1–I(l) 3.35", "H1–I(l) 3.56"], "structure_Å": "H1 0.00 0.00 0.11; Rh(s) -0.92 0.66 -1.16; Rh(s) 1.16 -1.22 -0.77; I(l) 0.33 -2.67 1.55; I(l) 1.97 2.46 1.28; I(l) -2.62 -0.82 2.38"}, "run_times": ["a search for a fragment's layers with the learned potential PET-MAD (116 atoms): 2,621 s on 16 vCPUs (AMD EPYC).", "anneals by molecular dynamics, and relaxations with a learned potential, and not DFT (110 atoms): 103 s on one shared H100.", "relaxations with a learned potential, and not DFT, 2 runs (110 to 111 atoms): 1 s each on one shared H100.", "rev-vdW-DF2 relaxation of a slab in our DFT code, 10 runs (110 to 111 atoms): 67 to 299 s each on 16 vCPUs (AMD EPYC, Intel Xeon).", "rev-vdW-DF2 single point on a slab in our DFT code, with a search for lower electronic states, 3 runs (110 to 111 atoms): 43 to 429 s each on 16 vCPUs (AMD EPYC, Intel Xeon).", "a search for a fragment's poses with the learned potential PET-MAD (97 atoms): 116 s on 16 vCPUs (AMD EPYC).", "a search for a fragment's poses among spectators with the learned potential PET-MAD (111 atoms): 314 s on 16 vCPUs (AMD EPYC).", "r²SCAN+rVV10 single point on a slab in our DFT code, with a search for lower electronic states, 2 runs (110 to 111 atoms): 229 to 281 s each on 16 vCPUs (AMD EPYC).", "optB88-vdW single point on a slab in our DFT code, with a search for lower electronic states, 2 runs (110 to 111 atoms): 42 to 69 s each on 16 vCPUs (AMD EPYC).", "RPBE single point on a slab in our DFT code, with a search for lower electronic states, 2 runs (110 to 111 atoms): 44 to 71 s each on 16 vCPUs (AMD EPYC, Intel Xeon).", "rev-vdW-DF2 force constants of an adsorbate by finite differences in our DFT code (111 atoms): 113 s on 16 vCPUs (AMD EPYC)."]}